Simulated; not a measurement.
{"subject": "A step of wet etching: the Si–O bond of Si(OH)F₂–OH, attacked in water by two HF, with 3 further water molecules", "context": "The molecule can be a dissolved product of etching. The etchant is met in concentrated HF. Clusters and etchants are crossed systematically, so this needn't be a workable etch, and one step's rate isn't a film's etch rate.", "cluster_smiles": "O[Si:1](F)(F)[OH:2]", "etchant_smiles": "[FH:3].F", "numbered_atoms": "1 is the centre, 2 leaves it, and 3 or an atom like it attacks. Protons on N, O, S and halogens are free to move, so the names are of the starting forms.", "total_charge": 0, "method": {"search": "A learned potential (OrbMol-v2), with a correction for the solvent that we fitted to DFT, searched at random for the complexes, intermediates and saddles, with protons passing directly or by way of the other molecules. It kept only paths on which the named etchant breaks the named bond, though a water may bind the centre too, and which leave the cluster's other bonds whole. So an attack by another of the molecules, on another bond or on a capping group may be faster. Most of that search ran on a quicker network that we taught to copy the potential, which then refined the lowest. All structures are closed shells, so no path by way of radicals, or of the solid's own electrons and holes, was searched.", "structures_and_vibrations": "B3LYP-D4 in PySCF, in a C-PCM continuum of water with SMD's radii (but at least 2 Å for metals), then converged the lowest candidates, followed each saddle downhill to both its ends by relaxations in short steps, and gave the vibrations, by differences of its forces. Its basis is def2-SVP on H to F, and def2-TZVP on heavier atoms without the main groups' f functions, with diffuse functions on N, chalcogens and halogens. Every structure, vibration and energy here is from DFT or beyond. ", "energies": "Final energies are single points by PySCF, in the def2-TZVPD basis with density fitting, in SMD's continuum of water at 25 °C, with SMD18's radii for Br and I and at least 2 Å for each metal. Elements past Kr have def2's scalar-relativistic core potentials, and there is no other relativity, no spin–orbit coupling and no counterpoise correction. The second continuum is C-PCM, with 1.2 times the van der Waals radii (1.32 Å for H, and at least 2.4 Å for metals) and no surface tensions. The values in a vacuum are on the same structures. There most ions with two or more negative charges don't bind their last electrons, which only the basis holds in. CCSD(T) is a composite estimate of its basis limit in a vacuum, with ωB97M-V's solvation energy added: Hartree–Fock in quadruple zeta, MP2's correlation extrapolated from triple and quadruple zeta (both by PySCF), and Psi4's DLPNO-CCSD(T) less its local MP2 in triple zeta, with its normal cut-offs, but for a tight one on pairs and looser ones on triples. The bases are jun-cc-pV(n+d)Z for H, B to F and Al to Cl, cc-pwCVnZ for the d block, and aug-cc-pwCVnZ less its highest diffuse shell for the heavier p block, with core potentials from Cu on. The d block's outer cores and the heavier p block's d shells are correlated, and other cores are frozen. On 14 small reactions of ours, the local approximation was 0.014 eV (0.6% of their mean size) from canonical CCSD(T) on average, and at most 0.04 eV (3%), and bound every complex a little too weakly.", "charges_and_bond_orders": "Charges, Wiberg's bond orders (both in intrinsic atomic orbitals) and frontier levels are ωB97M-V's in SMD. Atoms are numbered by their lines in that point's own structure, and angles are in degrees.", "free_energies": "A free energy adds to each method's energy the zero-point and thermal terms of a rigid rotor and harmonic oscillator, with Grimme's free-rotor entropy for soft modes, at 1 mol/L. Each state is the lowest arrangement that was found for it, with no symmetry number or entropy of conformers, so values are for one bond. Changes of conformer and of hydrogen bonds, the moves of protons away from an intermediate's centre or within the reactants' and products' complexes, and a metal's uptake of water are all taken to be fast.", "barriers_and_rates": "The barrier is the largest rise in free energy along the path, from the separate reactants, their complex, or any intermediate that is reached before that rise's top. B3LYP-D4, with estimated thermal terms, judges which minima off the path are so reached. But where such a minimum seemed deep enough to raise the barrier, and its way in lay within about 30 kJ/mol of that top, ωB97M-V at 25 °C settles it for all methods. Every method's barrier is along the path that is lowest by ωB97M-V, which needn't be its own lowest. Rates are Eyring's, with no tunnelling or recrossing. The continuum is that of pure water at 25 °C at every temperature, which is a rough stand-in for a hot or concentrated bath, and its own entropy is counted in the energy. Bringing molecules together costs a gas's entropy here, so a barrier from the separate reactants probably grows too fast with temperature, by roughly 15 kJ/mol in 100 K, and these rates give no reliable activation energy."}, "known_errors": "These calculations missed their check against measurements, in every method. On 31 measured rates of molecules in water, ωB97M-V's barriers are 13 kJ/mol (17%) off on average, which is over a hundredfold in rate. It orders 49 of 53 clearly different pairs of molecules' rates rightly, but its differences are about as far off as the measured ones are large. Against 19 etch rates of Si, Ge and their compounds, each taken as one site's barrier, it's 27 kJ/mol (30%) off, and orders only 16 of 21 clear pairs rightly, so it doesn't predict selectivities. Its 22 activation energies are 30 kJ/mol (51%) too low on average. No molecule tested an oxidation, fluoride's attack on Si, or any bond of Si or Ge but Si–O, and nothing tested HfO₂, ZrO₂, a low-k film or any III–V compound but AlN. For Si–O bonds, ωB97M-V's barriers are 13 kJ/mol (19%) too high on average for four methylsiloxanes with H₃O⁺ and OH⁻, but 30 (30%) too low against six etch rates of silica. In our own tests, three new searches in place of the one, with an earlier and less thorough way of following them up, moved 102 barriers by 4 kJ/mol (6%) on average, 13 of them by over 10, and by at most 26. Converging and vibrating the structures again in a triple-zeta basis on every atom moved 21 smaller cases' barriers by 1.2 kJ/mol (1.4%) on average, and by at most 4. The forces leave out the grid's response. Adding it, on a finer grid, moved 34 structures' free energies by 0.3 kJ/mol on average (0.4% of a typical barrier), and by at most 3.", "separate_reactants": {"about": "The zero of every level is the cluster alone at 1 mol/L, and the etchant together with its waters at 1 mol/L, each in the continuum. That leaves out the coming together of HF and HF from a dilute bath, whose free energy is +4 kJ/mol by ωB97M-V at 1 mol/L, from three waters round each.", "cluster": {"centre": "Si2", "centre's_charge": 2.09, "centre's_neighbours": [{"atoms": "Si2–O3", "group": "OH, which leaves", "length_ang": 1.606, "bond_order": 0.8, "charge": -0.91, "hydrogen_bonds_accepted": 0}, {"atoms": "Si2–O1", "group": "OH", "length_ang": 1.606, "bond_order": 0.8, "charge": -0.91, "hydrogen_bonds_accepted": 0, "angle_from_the_leaving_atom": 106}, {"atoms": "Si2–F4", "group": "F", "length_ang": 1.599, "bond_order": 0.64, "charge": -0.58, "hydrogen_bonds_accepted": 0, "angle_from_the_leaving_atom": 112}, {"atoms": "Si2–F5", "group": "F", "length_ang": 1.599, "bond_order": 0.64, "charge": -0.58, "hydrogen_bonds_accepted": 0, "angle_from_the_leaving_atom": 112}], "highest_filled_eV": -12.436, "lowest_empty_eV": 0.574}, "etchant_with_its_waters": {"molecules": "2 HF + 3 H₂O", "highest_filled_eV": -11.835}}, "mechanism": "associative: the centre takes a new group, and the bond breaks afterwards", "lowest_path_found": [{"point": "the reactants' complex", "molecules": "SiH₂O₂F₂ + 2 HF + 3 H₂O", "free_energy_at_25_C_kJ_per_mol": {"ωB97M-V": 18.6, "PBE0-D3(BJ)": 12.5, "r²SCAN-D4": 11.1, "LC-ωPBE-D3(BJ)": 18.7, "CCSD(T)": 21.0, "ωB97M-V in C-PCM": 20.9}, "energy_without_thermal_terms_by_ωB97M-V_kJ_per_mol": -37.3, "centre": "Si2", "centre's_charge": 2.07, "centre's_neighbours": [{"atoms": "Si2–O5", "group": "OH, which leaves", "length_ang": 1.612, "bond_order": 0.78, "charge": -0.9, "hydrogen_bonds_accepted": 1}, {"atoms": "Si2–O1", "group": "OH", "length_ang": 1.6, "bond_order": 0.83, "charge": -0.93, "hydrogen_bonds_accepted": 0, "angle_from_the_leaving_atom": 117}, {"atoms": "Si2–F3", "group": "F", "length_ang": 1.6, "bond_order": 0.63, "charge": -0.58, "hydrogen_bonds_accepted": 0, "angle_from_the_leaving_atom": 105}, {"atoms": "Si2–F4", "group": "F", "length_ang": 1.599, "bond_order": 0.64, "charge": -0.58, "hydrogen_bonds_accepted": 0, "angle_from_the_leaving_atom": 111}], "imaginary_modes_counted_as_real_per_cm": ["8i"]}, {"point": "saddle 1", "what": "Between the two ends of its descents, Si2–F7 forms, H13 moves from F6 to O9 and H14 moves from F7 to O10.", "unstable_mode_per_cm": "253i", "that_mode_mostly_changes": ["F7–H14", "Si2–F7", "O10–H14"], "free_energy_at_25_C_kJ_per_mol": {"ωB97M-V": 39.6, "PBE0-D3(BJ)": 42.9, "r²SCAN-D4": 30.6, "LC-ωPBE-D3(BJ)": 44.2, "CCSD(T)": 49.9, "ωB97M-V in C-PCM": 51.8}, "energy_without_thermal_terms_by_ωB97M-V_kJ_per_mol": -20.1, "centre": "Si2", "centre's_charge": 2.02, "centre's_neighbours": [{"atoms": "Si2–O5", "group": "OH, which leaves", "length_ang": 1.627, "bond_order": 0.76, "charge": -0.9, "hydrogen_bonds_accepted": 1}, {"atoms": "Si2–O1", "group": "OH", "length_ang": 1.629, "bond_order": 0.77, "charge": -0.91, "hydrogen_bonds_accepted": 0, "angle_from_the_leaving_atom": 123}, {"atoms": "Si2–F3", "group": "F", "length_ang": 1.631, "bond_order": 0.58, "charge": -0.62, "hydrogen_bonds_accepted": 0, "angle_from_the_leaving_atom": 98}, {"atoms": "Si2–F4", "group": "F", "length_ang": 1.612, "bond_order": 0.62, "charge": -0.59, "hydrogen_bonds_accepted": 0, "angle_from_the_leaving_atom": 115}, {"atoms": "Si2–F7", "group": "F", "length_ang": 2.194, "bond_order": 0.21, "charge": -0.58, "hydrogen_bonds_accepted": 1, "angle_from_the_leaving_atom": 85}], "other_changing_bonds": [{"atoms": "F6–H13", "length_ang": 1.089, "bond_order": 0.46}, {"atoms": "F7–H14", "length_ang": 1.177, "bond_order": 0.37}, {"atoms": "O9–H13", "length_ang": 1.276, "bond_order": 0.36}, {"atoms": "O10–H14", "length_ang": 1.172, "bond_order": 0.45}]}, {"point": "intermediate 1", "what": "an adduct", "molecules": "SiH₂O₂F₃⁻ + HF + H₃O⁺ + 2 H₂O", "free_energy_at_25_C_kJ_per_mol": {"ωB97M-V": 10.6, "PBE0-D3(BJ)": 11.2, "r²SCAN-D4": 2.6, "LC-ωPBE-D3(BJ)": 12.7, "CCSD(T)": 16.5, "ωB97M-V in C-PCM": 19.5}, "energy_without_thermal_terms_by_ωB97M-V_kJ_per_mol": -60.9, "centre": "Si2", "centre's_charge": 2.02, "centre's_neighbours": [{"atoms": "Si2–O5", "group": "OH, which leaves", "length_ang": 1.675, "bond_order": 0.68, "charge": -0.87, "hydrogen_bonds_accepted": 1}, {"atoms": "Si2–O1", "group": "OH", "length_ang": 1.684, "bond_order": 0.66, "charge": -0.86, "hydrogen_bonds_accepted": 1, "angle_from_the_leaving_atom": 122}, {"atoms": "Si2–F3", "group": "F", "length_ang": 1.699, "bond_order": 0.52, "charge": -0.65, "hydrogen_bonds_accepted": 0, "angle_from_the_leaving_atom": 92}, {"atoms": "Si2–F4", "group": "F", "length_ang": 1.702, "bond_order": 0.49, "charge": -0.62, "hydrogen_bonds_accepted": 1, "angle_from_the_leaving_atom": 89}, {"atoms": "Si2–F6", "group": "F", "length_ang": 1.636, "bond_order": 0.6, "charge": -0.6, "hydrogen_bonds_accepted": 0, "angle_from_the_leaving_atom": 120}]}, {"point": "saddle 2", "what": "Between the two ends of its descents, H18 moves from O9 to O5.", "unstable_mode_per_cm": "379i", "that_mode_mostly_changes": ["O9–H18", "O5–H18"], "free_energy_at_25_C_kJ_per_mol": {"ωB97M-V": 7.4, "PBE0-D3(BJ)": 9.2, "r²SCAN-D4": 0.5, "LC-ωPBE-D3(BJ)": 8.4, "CCSD(T)": 11.0, "ωB97M-V in C-PCM": 11.4}, "energy_without_thermal_terms_by_ωB97M-V_kJ_per_mol": -49.6, "note": "By ωB97M-V, with the thermal terms, it lies under a neighbouring minimum, and so is no barrier from that side.", "centre": "Si2", "centre's_charge": 2.04, "centre's_neighbours": [{"atoms": "Si2–O5", "group": "OH₂, which leaves", "length_ang": 1.697, "bond_order": 0.61, "charge": -0.78, "hydrogen_bonds_accepted": 0}, {"atoms": "Si2–O1", "group": "OH", "length_ang": 1.685, "bond_order": 0.65, "charge": -0.84, "hydrogen_bonds_accepted": 1, "angle_from_the_leaving_atom": 121}, {"atoms": "Si2–F3", "group": "F", "length_ang": 1.685, "bond_order": 0.53, "charge": -0.64, "hydrogen_bonds_accepted": 0, "angle_from_the_leaving_atom": 90}, {"atoms": "Si2–F4", "group": "F", "length_ang": 1.633, "bond_order": 0.61, "charge": -0.6, "hydrogen_bonds_accepted": 0, "angle_from_the_leaving_atom": 119}, {"atoms": "Si2–F6", "group": "F", "length_ang": 1.675, "bond_order": 0.52, "charge": -0.64, "hydrogen_bonds_accepted": 0, "angle_from_the_leaving_atom": 89}], "other_changing_bonds": [{"atoms": "O5–H18", "length_ang": 1.165, "bond_order": 0.45}, {"atoms": "O9–H18", "length_ang": 1.249, "bond_order": 0.38}]}, {"point": "intermediate 2", "what": "an adduct", "molecules": "SiH₃O₂F₃ + HF + 3 H₂O", "free_energy_at_25_C_kJ_per_mol": {"ωB97M-V": 9.3, "PBE0-D3(BJ)": 12.6, "r²SCAN-D4": 6.2, "LC-ωPBE-D3(BJ)": 13.4, "CCSD(T)": 11.0, "ωB97M-V in C-PCM": 13.5}, "energy_without_thermal_terms_by_ωB97M-V_kJ_per_mol": -62.6, "note": "It's the same molecule as intermediate 3, but for its conformer and any protons away from the centre, with a like group named as the one that leaves. So no saddle need be crossed between them.", "centre": "Si2", "centre's_charge": 2.04, "centre's_neighbours": [{"atoms": "Si2–O5", "group": "OH₂, which leaves", "length_ang": 1.836, "bond_order": 0.44, "charge": -0.72, "hydrogen_bonds_accepted": 0}, {"atoms": "Si2–O1", "group": "OH", "length_ang": 1.657, "bond_order": 0.71, "charge": -0.88, "hydrogen_bonds_accepted": 1, "angle_from_the_leaving_atom": 90}, {"atoms": "Si2–F3", "group": "F", "length_ang": 1.671, "bond_order": 0.55, "charge": -0.63, "hydrogen_bonds_accepted": 0, "angle_from_the_leaving_atom": 176}, {"atoms": "Si2–F4", "group": "F", "length_ang": 1.626, "bond_order": 0.6, "charge": -0.6, "hydrogen_bonds_accepted": 0, "angle_from_the_leaving_atom": 86}, {"atoms": "Si2–F6", "group": "F", "length_ang": 1.625, "bond_order": 0.6, "charge": -0.6, "hydrogen_bonds_accepted": 0, "angle_from_the_leaving_atom": 86}]}, {"point": "saddle 3", "what": "Between the two ends of its descents, Si2–O5 breaks.", "unstable_mode_per_cm": "114i", "that_mode_mostly_changes": ["Si2–O5"], "free_energy_at_25_C_kJ_per_mol": {"ωB97M-V": 30.1, "PBE0-D3(BJ)": 38.5, "r²SCAN-D4": 32.3, "LC-ωPBE-D3(BJ)": 40.3, "CCSD(T)": 28.7, "ωB97M-V in C-PCM": 34.4}, "energy_without_thermal_terms_by_ωB97M-V_kJ_per_mol": -39.8, "centre": "Si2", "centre's_charge": 2.06, "centre's_neighbours": [{"atoms": "Si2–O5", "group": "OH₂, which leaves", "length_ang": 2.215, "bond_order": 0.24, "charge": -0.68, "hydrogen_bonds_accepted": 1}, {"atoms": "Si2–O1", "group": "OH", "length_ang": 1.605, "bond_order": 0.82, "charge": -0.93, "hydrogen_bonds_accepted": 0, "angle_from_the_leaving_atom": 88}, {"atoms": "Si2–F3", "group": "F", "length_ang": 1.606, "bond_order": 0.62, "charge": -0.58, "hydrogen_bonds_accepted": 0, "angle_from_the_leaving_atom": 80}, {"atoms": "Si2–F4", "group": "F", "length_ang": 1.631, "bond_order": 0.59, "charge": -0.61, "hydrogen_bonds_accepted": 0, "angle_from_the_leaving_atom": 173}, {"atoms": "Si2–F7", "group": "F", "length_ang": 1.606, "bond_order": 0.62, "charge": -0.58, "hydrogen_bonds_accepted": 0, "angle_from_the_leaving_atom": 80}]}, {"point": "the products' complex", "molecules": "SiHOF₄⁻ + H₃O⁺ + 3 H₂O", "free_energy_at_25_C_kJ_per_mol": {"ωB97M-V": -15.3, "PBE0-D3(BJ)": -11.1, "r²SCAN-D4": -19.1, "LC-ωPBE-D3(BJ)": -9.0, "CCSD(T)": -13.1, "ωB97M-V in C-PCM": -5.7}, "energy_without_thermal_terms_by_ωB97M-V_kJ_per_mol": -88.0, "centre": "Si2", "centre's_charge": 2.06, "centre's_neighbours": [{"atoms": "Si2–O5", "group": "OH₂, which leaves", "length_ang": 3.917, "bond_order": 0, "charge": -0.74, "hydrogen_bonds_accepted": 1}, {"atoms": "Si2–O1", "group": "OH", "length_ang": 1.664, "bond_order": 0.7, "charge": -0.88, "hydrogen_bonds_accepted": 1}, {"atoms": "Si2–F3", "group": "F", "length_ang": 1.686, "bond_order": 0.53, "charge": -0.64, "hydrogen_bonds_accepted": 0}, {"atoms": "Si2–F4", "group": "F", "length_ang": 1.646, "bond_order": 0.57, "charge": -0.58, "hydrogen_bonds_accepted": 1}, {"atoms": "Si2–F6", "group": "F", "length_ang": 1.699, "bond_order": 0.5, "charge": -0.61, "hydrogen_bonds_accepted": 1}, {"atoms": "Si2–F7", "group": "F", "length_ang": 1.632, "bond_order": 0.6, "charge": -0.6, "hydrogen_bonds_accepted": 0}]}], "barrier": {"at_25_C_kJ_per_mol": {"ωB97M-V": 39.6, "PBE0-D3(BJ)": 42.9, "r²SCAN-D4": 32.3, "LC-ωPBE-D3(BJ)": 44.2, "CCSD(T)": 49.9, "ωB97M-V in C-PCM": 51.8}, "range_over_the_methods_kJ_per_mol": 19.5, "that_range_as_percent_of_ωB97M-V's_barrier": 49, "by_ωB97M-V_it_runs": "from the separate reactants to saddle 1", "its_parts_by_ωB97M-V_kJ_per_mol": {"energy_in_a_vacuum": 1.4, "the_continuum": -21.5, "zero_point_energy": 4.9, "thermal_enthalpy": -2.2, "minus_T_times_entropy": 57.0}, "the_same_rise_by_the_structures'_B3LYP-D4_kJ_per_mol": 41.1}, "rates": [{"celsius": 25, "barrier_by_ωB97M-V_kJ_per_mol": 39.6, "log10_of_the_rate_per_second_with_1_mol_per_L_of_etchant_with_its_parts_together": {"ωB97M-V": 5.9, "PBE0-D3(BJ)": 5.3, "r²SCAN-D4": 7.1, "LC-ωPBE-D3(BJ)": 5.1, "CCSD(T)": 4.0, "ωB97M-V in C-PCM": 3.7}}, {"celsius": 80, "barrier_by_ωB97M-V_kJ_per_mol": 50.4, "log10_of_the_rate_per_second_with_1_mol_per_L_of_etchant_with_its_parts_together": {"ωB97M-V": 5.4, "PBE0-D3(BJ)": 4.9, "r²SCAN-D4": 6.6, "LC-ωPBE-D3(BJ)": 4.7, "CCSD(T)": 3.9, "ωB97M-V in C-PCM": 3.6}}], "another_path": {"mechanism": "associative: the centre takes a new group, and the bond breaks afterwards", "points": ["the reactants' complex", {"point": "saddle 4", "what": "Between the two ends of its descents, Si2–F7 forms, H13 moves from F6 to O9, H14 moves from F7 to O10, H17 moves from O9 to O5 and H20 moves from O10 to F6.", "unstable_mode_per_cm": "245i", "that_mode_mostly_changes": ["Si2–F7", "F7–H14", "O10–H14"], "free_energy_at_25_C_kJ_per_mol": {"ωB97M-V": 39.9, "PBE0-D3(BJ)": 42.5, "r²SCAN-D4": 32.7, "LC-ωPBE-D3(BJ)": 42.8, "CCSD(T)": 48.2, "ωB97M-V in C-PCM": 46.5}, "energy_without_thermal_terms_by_ωB97M-V_kJ_per_mol": -12.8, "centre": "Si2", "centre's_charge": 2.03, "centre's_neighbours": [{"atoms": "Si2–O5", "group": "OH, which leaves", "length_ang": 1.627, "bond_order": 0.75, "charge": -0.9, "hydrogen_bonds_accepted": 1}, {"atoms": "Si2–O1", "group": "OH", "length_ang": 1.628, "bond_order": 0.77, "charge": -0.91, "hydrogen_bonds_accepted": 0, "angle_from_the_leaving_atom": 122}, {"atoms": "Si2–F3", "group": "F", "length_ang": 1.632, "bond_order": 0.58, "charge": -0.61, "hydrogen_bonds_accepted": 0, "angle_from_the_leaving_atom": 101}, {"atoms": "Si2–F4", "group": "F", "length_ang": 1.61, "bond_order": 0.62, "charge": -0.58, "hydrogen_bonds_accepted": 0, "angle_from_the_leaving_atom": 114}, {"atoms": "Si2–F7", "group": "F", "length_ang": 2.218, "bond_order": 0.2, "charge": -0.57, "hydrogen_bonds_accepted": 1, "angle_from_the_leaving_atom": 82}], "other_changing_bonds": [{"atoms": "F6–H13", "length_ang": 1.059, "bond_order": 0.49}, {"atoms": "F7–H14", "length_ang": 1.144, "bond_order": 0.4}, {"atoms": "O9–H13", "length_ang": 1.321, "bond_order": 0.32}, {"atoms": "O10–H14", "length_ang": 1.203, "bond_order": 0.42}], "other_imaginary_modes_counted_as_real_per_cm": ["35i"]}, "intermediate 2", "saddle 3", "the products' complex"], "barrier_at_25_C_kJ_per_mol": {"ωB97M-V": 39.9, "PBE0-D3(BJ)": 42.5, "r²SCAN-D4": 32.7, "LC-ωPBE-D3(BJ)": 42.8, "CCSD(T)": 48.2, "ωB97M-V in C-PCM": 46.5}}, "other_minima": [{"point": "intermediate 3", "what": "an adduct", "molecules": "SiH₃O₂F₃ + HF + 3 H₂O", "free_energy_at_25_C_kJ_per_mol": {"ωB97M-V": 8.2, "PBE0-D3(BJ)": 11.3, "r²SCAN-D4": 5.1, "LC-ωPBE-D3(BJ)": 12.0, "CCSD(T)": 10.1, "ωB97M-V in C-PCM": 12.6}, "energy_without_thermal_terms_by_ωB97M-V_kJ_per_mol": -62.7, "note": "It's the same molecule as intermediate 2, but for its conformer and any protons away from the centre, with a like group named as the one that leaves. So no saddle need be crossed between them.", "centre": "Si2", "centre's_charge": 2.04, "centre's_neighbours": [{"atoms": "Si2–O5", "group": "OH, which leaves", "length_ang": 1.657, "bond_order": 0.71, "charge": -0.88, "hydrogen_bonds_accepted": 1}, {"atoms": "Si2–O1", "group": "OH₂", "length_ang": 1.836, "bond_order": 0.44, "charge": -0.72, "hydrogen_bonds_accepted": 0, "angle_from_the_leaving_atom": 90}, {"atoms": "Si2–F3", "group": "F", "length_ang": 1.625, "bond_order": 0.6, "charge": -0.6, "hydrogen_bonds_accepted": 0, "angle_from_the_leaving_atom": 119}, {"atoms": "Si2–F4", "group": "F", "length_ang": 1.671, "bond_order": 0.55, "charge": -0.63, "hydrogen_bonds_accepted": 0, "angle_from_the_leaving_atom": 94}, {"atoms": "Si2–F7", "group": "F", "length_ang": 1.626, "bond_order": 0.6, "charge": -0.6, "hydrogen_bonds_accepted": 0, "angle_from_the_leaving_atom": 120}]}], "net_reaction": {"about": "That bond's reaction with the neutral reagent, between separate molecules in the continuum with no explicit water, each at 1 mol/L but for water, which is pure. Against eight measured equilibria, ωB97M-V's net reactions are 28 kJ/mol (109%) too favourable for the four in which HF replaces a borate's OH, and 6 (47%) off on average for the rest. Against the NBS tables (Wagman et al., J. Phys. Chem. Ref. Data 11, Suppl. 2, 1982), ωB97M-V in SMD hydrates a lone HF 14 kJ/mol (43%) too weakly, and a water 4 kJ/mol (16%) too strongly, which by itself makes the side with HF too high.", "smiles": "F + O[Si](O)(F)F >> O + O[Si](F)(F)F", "free_energy_at_25_C_kJ_per_mol": {"ωB97M-V": -19.9, "PBE0-D3(BJ)": -18.9, "r²SCAN-D4": -22.8, "LC-ωPBE-D3(BJ)": -18.0, "CCSD(T)": -22.4, "ωB97M-V in C-PCM": -17.2}, "energy_without_thermal_terms_by_ωB97M-V_kJ_per_mol": -29.2}, "other_saddles_or_held_points": {"about": "These are the structures' own B3LYP-D4 energies, with no thermal terms, above the reactants' complex. None is on the paths above.", "list": [{"between": ["an adduct", "an adduct"], "is_a_saddle": true, "energy_kJ_per_mol": -9.3, "changing_bonds_ang": ["O–H 1.54", "O–H 1.18", "O–H 1.24", "O–H 1.03"]}, {"between": ["the products' complex", "an adduct"], "is_a_saddle": true, "energy_kJ_per_mol": 0.1, "changing_bonds_ang": ["O–H 1.06", "Si–O 3.16", "O–H 1.44"]}, {"between": ["the products' complex", "intermediate 1"], "is_a_saddle": true, "energy_kJ_per_mol": 25.5, "changing_bonds_ang": ["Si–O 1.93", "O–H 1.21", "O–H 1.21"]}, {"between": ["intermediate 3", "an adduct"], "is_a_saddle": true, "energy_kJ_per_mol": 26.7, "changing_bonds_ang": ["Si–F 2.28", "F–H 1.08", "O–H 1.29"]}, {"between": ["intermediate 2", "an adduct"], "is_a_saddle": true, "energy_kJ_per_mol": 29.4, "changing_bonds_ang": ["Si–F 2.22", "F–H 1.07", "O–H 1.30"]}]}, "starts_in_the_search": 8759, "series": ["Si–OH, with OH or F on the centre, in which what changes is the number of F groups on the centre", "Si(OH)F₂–OH with each etchant"], "structures_ang": {"the separate cluster": ["O 0.055 1.149 -0.983", "Si -0.096 0.006 0.135", "O 0.892 -1.186 -0.295", "F 0.244 0.556 1.598", "F -1.608 -0.497 0.266", "H -0.466 1.967 -0.954", "H 0.980 -1.995 0.233"], "the reactants' complex": ["O -0.951 -1.918 1.543", "Si -1.244 -1.957 -0.030", "F -0.346 -3.043 -0.789", "F -2.738 -2.501 -0.195", "O -1.033 -0.581 -0.842", "F 1.060 -0.563 2.456", "F 2.605 1.183 -0.904", "O 1.160 -0.038 -2.394", "O 1.119 1.508 1.320", "O -1.417 1.759 0.318", "H -1.242 0.304 -0.421", "H 0.207 1.682 0.978", "H 1.560 -0.875 -2.683", "H 0.351 -0.288 -1.884", "H 1.099 0.388 1.933", "H -0.171 -1.419 1.913", "H -1.601 2.501 -0.282", "H 2.009 0.646 -1.547", "H 1.692 1.423 0.521", "H -2.120 1.788 0.988"], "saddle 1": ["O -1.159 2.624 1.744", "Si -1.300 1.064 1.296", "F -2.225 0.562 2.543", "F -2.354 0.731 0.122", "O -0.093 -0.015 1.448", "F 0.967 -1.886 -1.506", "F -0.157 1.798 -0.426", "O 2.295 -0.084 0.285", "O -0.383 -2.464 0.346", "O 0.061 0.431 -2.323", "H -0.662 3.195 1.139", "H 0.785 0.101 0.984", "H 0.355 -2.199 -0.662", "H -0.060 1.106 -1.373", "H 2.611 0.722 -0.153", "H 2.095 -0.702 -0.443", "H -0.349 -1.643 0.905", "H 0.002 -3.179 0.879", "H -0.805 0.313 -2.750", "H 0.378 -0.476 -2.054"], "intermediate 1": ["O 1.278 -1.256 -0.402", "Si -0.202 -1.921 0.050", "F -0.098 -3.084 -1.184", "F -0.302 -0.769 1.299", "O -1.651 -1.334 -0.551", "F -0.215 -3.112 1.171", "F -0.126 2.341 -1.434", "O 1.810 1.242 -0.162", "O 1.069 1.373 2.272", "O -2.087 1.290 -0.620", "H 1.700 -1.684 -1.164", "H -1.964 -1.777 -1.354", "H 1.090 1.716 -0.683", "H -1.026 1.865 -1.086", "H 1.601 1.397 0.836", "H 1.645 0.239 -0.299", "H 0.535 0.557 2.177", "H 1.751 1.164 2.930", "H -2.846 1.457 -1.202", "H -1.963 0.297 -0.596"], "saddle 2": ["O 0.524 -1.877 -1.122", "Si 0.268 -0.279 -1.589", "F -1.186 -0.686 -2.336", "F 0.854 0.260 -3.015", "O -0.556 0.803 -0.575", "F 1.697 0.142 -0.824", "F 1.719 -2.484 0.927", "O 1.440 -0.357 2.708", "O 0.322 1.688 1.491", "O -3.127 1.188 -0.580", "H -0.170 -2.510 -1.366", "H -1.562 0.915 -0.627", "H 1.578 -1.103 2.086", "H 1.247 -2.251 0.079", "H 2.320 -0.161 3.066", "H 0.792 0.930 1.966", "H 0.995 2.368 1.322", "H -0.110 1.251 0.404", "H -3.404 1.783 -1.296", "H -3.643 0.378 -0.719"], "intermediate 2": ["O -0.426 -1.161 1.389", "Si -1.040 0.292 1.897", "F -1.490 -0.273 3.403", "F -0.051 1.400 2.559", "O -0.595 1.034 0.277", "F -2.575 0.683 1.536", "F 0.259 -1.692 -2.586", "O -1.700 0.021 -1.810", "O 1.478 -1.445 -0.544", "O 1.995 1.266 -0.290", "H -0.484 -1.885 2.032", "H 1.841 -0.530 -0.526", "H 2.559 1.581 0.435", "H 0.793 -1.432 0.172", "H -1.888 0.681 -2.495", "H 0.375 1.176 0.076", "H -1.045 -0.596 -2.209", "H 0.811 -1.594 -1.702", "H -1.036 0.650 -0.563", "H 2.218 1.823 -1.054"], "saddle 3": ["O -0.562 1.783 0.909", "Si 0.218 0.918 2.014", "F -0.551 -0.230 2.832", "F 0.241 2.023 3.214", "O 0.312 -0.744 0.553", "F 1.391 -2.790 1.514", "F 1.808 0.712 1.917", "O -1.062 1.095 -1.631", "O -2.103 -1.157 -0.439", "O 1.496 0.054 -1.740", "H -0.753 1.493 -0.023", "H 0.820 -0.498 -0.267", "H -0.603 -1.003 0.223", "H 1.799 -0.629 -2.361", "H 0.967 -1.991 1.137", "H -1.326 1.816 -2.224", "H -2.194 -1.933 -1.013", "H -1.974 -0.395 -1.046", "H -0.166 0.808 -1.917", "H 2.243 0.668 -1.649"], "the products' complex": ["O 0.504 -1.213 1.733", "Si 0.407 -2.114 0.337", "F -0.707 -3.180 1.017", "F -0.682 -1.737 -0.838", "O 0.517 1.506 1.829", "F 1.518 -1.056 -0.395", "F 1.422 -3.355 0.036", "O 1.367 1.131 -2.000", "O -2.394 0.515 -0.851", "O -0.423 2.134 -0.456", "H 1.466 0.267 -1.546", "H 1.425 1.825 1.949", "H 1.053 0.923 -2.894", "H -1.957 -0.358 -0.838", "H -1.242 1.534 -0.581", "H -0.046 -1.541 2.461", "H 0.580 0.517 1.818", "H -3.046 0.487 -0.133", "H 0.274 1.796 -1.128", "H -0.036 1.917 0.480"], "saddle 4": ["O -2.574 1.482 -0.215", "Si -1.678 0.405 0.614", "F -2.116 0.865 2.118", "F -2.240 -1.102 0.675", "O -0.058 0.520 0.702", "F 2.378 -1.572 -1.789", "F -1.209 -0.252 -1.451", "O 1.125 1.291 2.933", "O 1.960 0.644 -1.031", "O -0.126 -2.308 -1.782", "H -2.522 1.430 -1.181", "H 0.341 0.816 1.574", "H 2.211 -0.578 -1.465", "H -0.687 -1.260 -1.595", "H 0.807 2.152 3.251", "H 0.962 0.683 3.672", "H 1.163 0.612 -0.430", "H 1.709 1.214 -1.777", "H -0.301 -2.908 -1.037", "H 0.855 -2.131 -1.785"], "intermediate 3": ["O -0.401 0.153 -1.170", "Si -2.096 0.070 -0.470", "F -2.349 1.512 -1.175", "F -3.680 -0.005 0.057", "O -1.452 0.010 1.055", "F 2.427 1.213 1.542", "F -2.275 -1.294 -1.337", "O 1.085 -0.760 1.682", "O 1.111 2.168 -0.637", "O 1.167 -1.967 -0.814", "H 0.178 -0.660 -1.089", "H 1.854 0.341 1.618", "H 0.150 -0.462 1.546", "H 1.624 1.935 0.170", "H 1.268 -1.297 0.876", "H -2.096 -0.048 1.778", "H 0.176 0.969 -0.950", "H 0.606 2.963 -0.402", "H 0.740 -2.834 -0.910", "H 1.962 -2.006 -1.371"]}, "run_times": ["search by a learned potential (OrbMol-v2) plus a model of solvation, 2 runs (13 to 20 atoms): 159 to 1,127 s each on 16 vCPUs (AMD EPYC, Intel Xeon).", "convergence of saddles, with the descents to their ends, by B3LYP-D4 in C-PCM water, in PySCF, 11 runs (20 atoms): 157 to 738 s each on 8 vCPUs (AMD EPYC, Intel Xeon).", "relaxation of the lowest candidates by B3LYP-D4 in C-PCM water, in PySCF, 6 runs (20 atoms): 147 to 495 s each on 8 vCPUs (AMD EPYC, Intel Xeon).", "vibrations by B3LYP-D4 in C-PCM water, in PySCF, 10 runs (20 atoms): 200 to 691 s each on 16 vCPUs (AMD EPYC, Intel Xeon).", "def2-TZVPD single points in PySCF, in four functionals in SMD water, and in ωB97M-V also in C-PCM and a vacuum, 18 runs (2 to 20 atoms): 11 to 1,080 s each on 4 vCPUs (AMD EPYC, Intel Xeon).", "search by a learned potential (OrbMol-v2) plus a model of solvation, 4 runs (2 to 7 atoms): 10 to 118 s each on 4 vCPUs (AMD EPYC).", "relaxation of the lowest candidates by B3LYP-D4 in C-PCM water, in PySCF, 5 runs (2 to 13 atoms): 12 to 132 s each on 4 vCPUs (AMD EPYC).", "vibrations by B3LYP-D4 in C-PCM water, in PySCF, 5 runs (2 to 13 atoms): 7 to 175 s each on 4 vCPUs (AMD EPYC)."]}